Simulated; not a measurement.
{"formula": "Na2LiPaS4", "space_group": "P2/m", "property": "spin–orbit splittings at the band edges", "method": {"name": "r²SCAN with spin–orbit coupling", "program": "dft", "known_error": "In our tests on 11 semiconductors with no atom heavier than tellurium, r²SCAN's split-off energies were typically 5% under the measured ones (in Carrier and Wei, arXiv:cond-mat/0403409), while its gaps are usually too narrow, and its spin splittings have had only one test against measurement (Sakano et al., arXiv:1205.3005)."}, "notes": ["The bands, and so the gap, were made self-consistent with spin–orbit coupling, with no atom moved.", "The crystal has an inversion, which with time reversal keeps every level twofold, so no band's spins are split.", "Coordinates of k are in the reciprocal axes of the conventional cell.", "The remaining notes are on the crystal's structure and ground state.", "Few compounds of Pa have been made, so a missing competing phase is likelier than usual.", "The gap in r²SCAN is typically 20 to 30% too narrow, by our tests.", "With spin–orbit coupling a gap in r²SCAN is usually too narrow, so it needn't be nearer the real one than the gap without."], "structure": {"cell": {"a": 6.57, "b": 4.038, "c": 6.88, "beta": 107.8}, "sites": [["Na", "1a", 0, 0, 0], ["Na", "1e", 0.5, 0.5, 0], ["Li", "1f", 0, 0.5, 0.5], ["Pa", "1g", 0.5, 0, 0.5], ["S", "2m", 0.2568, 0, 0.7258], ["S", "2n", 0.262, 0.5, 0.2789]], "relaxed_in": "r²SCAN", "starting_structure": "a calculated one from the Alexandria database"}, "values": {"r²SCAN_gap_without_the_coupling_eV": 1.81, "r²SCAN_gap_with_the_coupling_eV": 1.63, "valence_top_at": "near k = (0.32, 0.15, 0.36)", "conduction_bottom_at": "zone-boundary point k = (0.5, 0.5, −0.5)", "valence_spin_splitting_meV": 0, "valence_spin_splitting_coefficient_α_eV_Å": 0, "conduction_spin_splitting_meV": 0, "conduction_spin_splitting_coefficient_α_eV_Å": 0}, "ground_state": {"method": "r²SCAN", "program": "dft", "energy_above_hull_meV_per_atom": 23, "magnetic_order": "none"}, "notes_on_the_results": {"notes": ["Without the coupling, the conduction edge at the zone-boundary point k = (0.5, 0.5, −0.5) has three levels within 390 meV. With it, the second pair of levels there lies 515 meV higher than the first, and the third 695 meV higher. The closest fit to one threefold level has a split-off energy of 541 meV. That doesn't count as a value, since they may be unrelated f levels of Pa.", "Without the coupling, the valence edge isn't a threefold level that lies clear of the other bands, so it gets no split-off energy."]}, "run_times": {"this_property": ["r²SCAN+SOC single point with band energies (8 atoms, 54 k-points, with a search for the band edges over many further k-points): 4 s on 16 vCPUs (AMD EPYC)."]}}